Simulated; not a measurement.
{"formula": "FeCr2O4", "space_group": "Fd-3m", "property": "the elastic constants, and the bulk, shear and Young's moduli", "method": {"name": "small strains, starting from the crystal as relaxed in vdW-DF-cx", "program": "VASP 6.6.1", "run_in": "vdW-DF-cx", "as_run": ["VASP strained the relaxed crystal, in vdW-DF-cx."], "in_general": "The cell is strained slightly along each independent direction, its atoms are relaxed, and the elastic constants are read from the stresses, in the ground state's own method and magnetic order. The moduli are Hill's means for a dense polycrystal at 0 K. They say how a perfect crystal gives at first, and nothing of when it yields or breaks. Our DFT code, VASP or ABINIT gives the forces and stresses, and our own scripts fit the constants to them. Outside our DFT code they also relax the atoms, and they correct VASP's stress for its cutoff.", "caveats": ["The ground state's runs didn't search the filling of the open d or f shell, so a state of lower energy, perhaps with a gap, may have been missed."]}, "notes": ["VASP strained the relaxed crystal, in vdW-DF-cx."], "structure": {"origin_choice": 2, "cell": {"a": 8.289}, "sites": [["Fe", "8a", 0.125, 0.125, 0.125], ["Cr", "16d", 0.5, 0.5, 0.5], ["O", "32e", 0.2604, 0.2604, 0.2604]], "relaxed_in": "vdW-DF-cx", "starting_structure": "a measured one from the Crystallography Open Database"}, "values": {"bulk_modulus_in_GPa": 191, "shear_modulus_in_GPa": 58, "Young's_modulus_in_GPa": 157}, "notes_on_the_results": {"notes": ["Elastic constants in GPa (atoms relaxed under strains of about 2%, averaged over magnetic domains): C₁₁ = 250, C₁₂ = 161, C₄₄ = 68.5.", "A polycrystal, by Hill's mean: bulk modulus 191 GPa, shear modulus 57.8 GPa, Young's modulus 157 GPa, Poisson's ratio 0.36."]}, "run_times": {"this_calculation": ["The learned potential PET-OMat, finite-difference Hessian to precondition DFT's relaxation, 5 runs (14 atoms): 10 to 11 s each on 4 vCPUs (AMD EPYC), summing to 53 s.", "VASP, vdW-DF-cx relaxation in a fixed cell for the elastic constants, 5 runs (14 atoms, 10×10×10 k-mesh, spin-polarised): from 20 min (2 steps) to 2.1 h (5 steps) on 16 vCPUs, summing to 7.5 h.", "Together these used 121 vCPU-hours."]}}